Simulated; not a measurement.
{"formula": "Sc3AlC3", "space_group": "Pnma", "property": "refractive index and optical absorption", "method": {"name": "r²SCAN by independent particles, moved to HSE06's gap, without excitons, local fields, phonons or spin–orbit coupling", "program": "dft", "known_error": "In our tests on 54 crystals with direct gaps over 1.2 eV, it missed the refractive index measured below the gap by 3% on average, while Abbe numbers were about a quarter too high, and absorption near the edge was often only half the measured."}, "notes": ["The remaining notes are on the crystal's structure and ground state.", "In an intermetallic compound, boride, carbide or silicide of a transition metal, the gap in r²SCAN can be too wide as well as too narrow."], "caution": "Some of these results are doubtful; see the notes after them.", "structure": {"cell": {"a": 9.892, "b": 3.295, "c": 10.97}, "sites": [["Sc", "4c", 0.0839, 0.25, 0.0899], ["Sc", "4c", 0.2802, 0.25, 0.3022], ["Sc", "4c", 0.3645, 0.25, 0.0194], ["Al", "4c", 0.0186, 0.25, 0.7034], ["C", "4c", 0.0628, 0.25, 0.3721], ["C", "4c", 0.0769, 0.25, 0.8822], ["C", "4c", 0.2307, 0.25, 0.6389]], "relaxed_in": "r²SCAN", "starting_structure": "a calculated one from the Alexandria database"}, "values": {"refractive_index_at_long_wavelengths": 3.79, "electronic_permittivity": 14.4, "refractive_index_at_589_nm": 4.38, "refractive_index_at_589_nm_by_polarisation": {"along a": 4.95, "along b": 3.97, "along c": 4.16}, "birefringence_at_long_wavelengths": 0.329, "birefringence_at_589_nm": 0.977, "abbe_number": null, "onset_of_direct_absorption_at_1_per_μm_eV": 0.74, "onset_above_band_gap_eV": 0.1, "onset_of_direct_absorption_at_10_per_μm_eV": 1.41, "direct_absorption_at_589_nm_per_μm": 19, "efficiency_of_an_ideal_solar_cell_0.5_μm_thick_by_direct_absorption_percent": 19.4}, "ground_state": {"method": "r²SCAN", "program": "dft", "energy_above_hull_meV_per_atom": 22, "magnetic_order": "none"}, "notes_on_the_results": {"notes": ["Every transition is moved up by 0.38 eV, which makes the least direct gap 0.66 eV, as in HSE06. That is also its band gap, to within 0.02 eV.", "The transition across r²SCAN's least direct gap, at Γ, is forbidden or nearly so: its Kane energy 2|p|²/m is under 0.01 eV. The first transition at that point whose mean Kane energy is 1 eV or more lies 0.40 eV higher.", "Some polarisation reaches 1 per μm at 0.68 eV, and at 1.37 eV all of them do, a spread of 0.69 eV. By axis, it is first reached at 1.37 eV along a, 0.68 eV along b and 1.01 eV along c.", "Up to 8 eV, the mean ε₂, smoothed by 0.1 eV, has a peak of 14 at 2.9 eV.", "Light of 589 nm lies above the direct gap, so the index there is the real part of a complex one, which we haven't tested and which can change fast with the wavelength. The mean index doesn't rise from 656 nm to 486, where it is 4.25 and 3.72, so it has no Abbe number.", "Sunlight (AM1.5G) offers 61.1 mA/cm² above the band gap of 0.64 eV, of which a film 500 nm thick on a mirror, with no reflection at its front, absorbs 56.9. With only the radiative loss of a perfect absorber with that gap, a film's efficiency would be 19.4%. That is as uncertain as the absorption near the edge.", "The shift exceeds the gap that it corrects, so the strength of the absorption near the edge is uncertain.", "The onsets share the error of HSE06's gap. In our tests on 27 semiconductors to which it gave under 1 eV, HSE06 missed the measured gap by 0.2 eV on average."]}, "run_times": {"this_property": ["HSE06 single point with band energies, 2 runs (28 atoms, 48 k-points): 61 s (bands at 4 k-points) and 78 s (bands at 3 k-points) on 16 vCPUs (Intel Xeon).", "r²SCAN single point with independent-particle optics (28 atoms, 96 k-points, 48-point k-mesh for the optics, 235 bands, k·p interpolation between the k-points): 44 s on 16 vCPUs (Intel Xeon).", "r²SCAN single point with independent-particle optics (28 atoms, 96 k-points, 1 k-point for the optics, 92 empty bands): 18 s on 16 vCPUs (Intel Xeon).", "Together these used 54 vCPU-minutes."]}}